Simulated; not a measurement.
{"material": "amorphous Si₆₇B₂₁Al₁₂ oxide", "family": "silicate glasses and oxynitrides", "design": {"base": "Si", "second": "B", "second_percent": 21, "third": "Al", "third_percent": 12, "fourth": null, "fourth_percent": 0, "nitrogen": 0}, "nominal_atomic_percent": {"Al": 4.23, "B": 7.41, "O": 64.73, "Si": 23.63}, "method": "One cell of this glass, which learned potentials quenched from the melt and DFT then relaxed. One cell's values scatter about the glass's. Springs kept the hot anions from pairing. So fast a quench leaves more disorder than a real glass has, and the composition may really crystallise or unmix. VASP then calculated the cells in r²SCAN+rVV10 at one k-point, without spin. A cell counts as relaxed if no force is over 0.15 eV/Å. A learned potential proposes how the ions follow a strain or a field, and directions in which it slides are pinned. That can leave one cell's modulus a fifth too high. The moduli are Voigt's averages, an upper bound. Neighbours are counted within 1.32 times the cation's usual distance to its three nearest anions, and their means are over the cations. The mean bond length averages each kind of bond's median. The formation energy is from the elements' crystals and molecules, whose runs had their own cutoff and k-meshes, with no correction. The electrons' responses are plain r²SCAN's. The spectrum is of independent electrons on a finer mesh, with the empty bands raised by HSE06's shift. Tauc's line is fitted where α is 30,000 to 200,000 per cm, and no gap is given where it ends well below the cells' lowest transitions. The index is at 633 nm, from ε∞ in a finite field, with that spectrum's dispersion.", "check_against_measurements": {"summary": "Against measurements on dense films and bulk glasses of oxides and oxynitrides, this method's mean error, and its root-mean-square error in a change, were: density 1% low and 5% (45 cases); Young's modulus 18% low and 21% (29 cases); index 1% high and 3% (34 cases); dielectric constant κ 3% low and 37% (76 cases); Tauc gap 13% low and 23% (31 cases, and 1 with no value). Over amorphous materials of all sorts, they were 1% high and 2% for 50 bond lengths, and 1% high and 13% for 53 coordination numbers. No formation energy or thermal conductivity was compared.", "properties": {"density": {"bar": "met", "least_change_taken_as_resolved": "12%"}, "Young's modulus": {"bar": "missed, with an error in a change of 21% (23% among films), against a bar of 11% and 64% for predicting no change", "least_change_taken_as_resolved": "26%"}, "refractive index": {"bar": "missed, with an error in a change of 4.1% among films, against a bar of 3.5% and 19% for predicting no change", "least_change_taken_as_resolved": "7%"}, "dielectric constant κ": {"bar": "missed, with an error in a change of 37% (45% among films), against a bar of 15% and 90% for predicting no change", "least_change_taken_as_resolved": "57%"}, "Tauc gap": {"bar": "missed, with an error in a change of 23%, against a bar of 9% and 39% for predicting no change", "least_change_taken_as_resolved": "26%"}, "mean bond length": {"bar": "missed, with an error in a change of 2.7% among films, against a bar of 2% and 22% for predicting no change", "least_change_taken_as_resolved": "4%"}, "mean coordination number": {"bar": "missed, with an error in a change of 13% (15% among films), against a bar of 10% and 69% for predicting no change", "least_change_taken_as_resolved": "17%"}}}, "atoms_in_the_cell": {"Al": 4, "B": 8, "O": 66, "Si": 24}, "density_g_per_cm3": 2.145, "youngs_modulus_gpa": 61.539, "mean_coordination": 3.861, "mean_bond_length_angstrom": 1.589, "formation_energy_ev_per_atom": -2.884, "static_dielectric_constant": 3.81, "refractive_index": 1.462, "tauc_gap_ev": 7.595, "bulk_modulus_gpa": 36.059, "shear_modulus_gpa": 25.313, "electronic_dielectric_constant": 2.115, "hse06_gap_between_levels_at_gamma_ev": 6.549, "failures": [], "structure_from_the_learned_potential": {"cubic_cell_side_angstrom": 11.444, "positions_angstrom": {"Al": [[2.293, 2.584, 9.347], [8.22, 2.024, 7.564], [1.151, 9.892, 2.198], [10.661, 9.285, 6.77]], "B": [[10.923, 1.569, 11.179], [8.085, 3.67, 5.063], [5.886, 8.413, 5.183], [1.508, 10.907, 6.878], [2.959, 7.715, 2.403], [10.446, 7.692, 8.917], [6.288, 0.816, 8.803], [3.63, 0.326, 5.827]], "O": [[6.702, 7.346, 5.432], [7.77, 3.517, 6.645], [5.712, 3.998, 10.015], [2.147, 3.629, 10.767], [4.11, 8.133, 1.769], [1.025, 9.581, 7.299], [4.207, 4.223, 2.598], [9.474, 5.328, 7.291], [4.952, 10.618, 2.316], [0.136, 8.257, 9.533], [5.443, 8.644, 3.921], [4.095, 5.65, 4.779], [10.352, 7.799, 7.587], [0.27, 2.196, 0.68], [1.714, 10.561, 0.76], [6.235, 1.958, 7.829], [2.414, 4.726, 6.615], [11.153, 10.456, 2.818], [9.961, 1.975, 7.316], [6.919, 5.568, 8.276], [7.127, 6.22, 10.74], [2.63, 7.9, 8.797], [3.809, 11.241, 4.586], [11.263, 0.321, 10.717], [8.959, 9.033, 2.881], [0.578, 0.39, 6.656], [5.474, 9.302, 6.156], [2.008, 8.585, 2.806], [7.536, 2.943, 0.007], [2.655, 2.333, 1.733], [9.852, 2.206, 10.687], [5.143, 8.61, 8.634], [7.503, 9.562, 7.722], [4.819, 1.714, 3.096], [7.236, 4.779, 4.676], [8.895, 7.376, 0.807], [7.538, 6.772, 2.963], [0.869, 2.288, 8.471], [7.761, 2.375, 4.528], [4.203, 6.591, 7.146], [9.042, 0.023, 3.958], [2.833, 11.044, 6.706], [2.256, 1.208, 10.716], [9.328, 4.89, 11.09], [6.462, 0.081, 4.29], [9.499, 7.087, 9.704], [6.693, 8.764, 1.55], [8.42, 3.5, 8.996], [9.167, 6.578, 5.012], [10.36, 9.452, 5.112], [9.478, 3.983, 4.99], [9.909, 10.509, 7.742], [4.686, 6.325, 9.67], [0.65, 2.87, 5.911], [4.249, 1.491, 6.139], [8.024, 0.476, 6.351], [4.917, 4.0, 6.719], [5.945, 1.262, 10.095], [7.865, 0.585, 8.744], [5.563, 11.145, 8.268], [0.117, 5.468, 5.617], [2.746, 6.388, 2.62], [1.958, 4.311, 4.07], [3.751, 2.479, 8.525], [1.81, 10.312, 9.6], [5.009, 2.609, 0.656]], "Si": [[8.732, 6.422, 10.957], [3.937, 5.229, 6.332], [6.091, 5.53, 9.704], [1.42, 8.945, 8.843], [8.13, 4.633, 7.786], [1.835, 2.469, 0.375], [0.087, 1.916, 7.119], [5.88, 9.672, 7.687], [9.877, 10.085, 3.726], [1.254, 4.311, 5.543], [5.316, 9.03, 2.36], [4.762, 2.499, 7.312], [8.399, 10.894, 7.658], [8.825, 3.426, 10.623], [1.368, 11.251, 10.826], [7.627, 6.335, 4.513], [4.142, 7.361, 8.556], [4.213, 2.729, 2.029], [5.027, 0.2, 3.569], [3.241, 5.144, 3.497], [7.85, 0.795, 4.709], [8.047, 8.0, 2.051], [6.036, 2.66, 10.881], [9.96, 5.348, 5.707]]}}, "structure_relaxed_by_dft": {"cubic_cell_side_angstrom": 11.422, "positions_angstrom": {"Al": [[2.289, 2.582, 9.321], [8.194, 2.023, 7.556], [1.177, 9.9, 2.219], [10.639, 9.263, 6.764]], "B": [[10.899, 1.546, 11.145], [8.06, 3.665, 5.057], [5.86, 8.408, 5.167], [1.499, 10.887, 6.865], [2.959, 7.706, 2.4], [10.425, 7.665, 8.903], [6.276, 0.806, 8.789], [3.622, 0.327, 5.822]], "O": [[6.675, 7.339, 5.427], [7.752, 3.516, 6.628], [5.702, 3.978, 9.997], [2.127, 3.642, 10.726], [4.112, 8.108, 1.754], [1.021, 9.563, 7.289], [4.211, 4.228, 2.586], [9.46, 5.314, 7.277], [4.933, 10.61, 2.295], [0.13, 8.243, 9.528], [5.437, 8.646, 3.899], [4.087, 5.66, 4.766], [10.347, 7.769, 7.567], [0.26, 2.19, 0.665], [1.739, 10.552, 0.777], [6.234, 1.958, 7.813], [2.417, 4.713, 6.601], [11.151, 10.451, 2.828], [9.93, 1.973, 7.294], [6.899, 5.565, 8.265], [7.12, 6.184, 10.737], [2.619, 7.874, 8.777], [3.778, 11.214, 4.575], [11.254, 0.293, 10.702], [8.952, 9.015, 2.873], [0.557, 0.378, 6.617], [5.437, 9.287, 6.145], [2.023, 8.59, 2.822], [7.531, 2.921, 0.01], [2.639, 2.354, 1.725], [9.841, 2.183, 10.623], [5.136, 8.592, 8.631], [7.487, 9.532, 7.697], [4.787, 1.717, 3.109], [7.209, 4.777, 4.664], [8.891, 7.351, 0.809], [7.511, 6.77, 2.954], [0.87, 2.251, 8.452], [7.741, 2.366, 4.521], [4.206, 6.578, 7.144], [9.012, 0.023, 3.934], [2.824, 11.047, 6.716], [2.257, 1.219, 10.693], [9.334, 4.865, 11.068], [6.432, 0.075, 4.293], [9.472, 7.061, 9.681], [6.691, 8.766, 1.529], [8.393, 3.495, 8.977], [9.143, 6.578, 5.0], [10.324, 9.445, 5.113], [9.457, 3.985, 4.976], [9.896, 10.474, 7.755], [4.671, 6.306, 9.671], [0.643, 2.866, 5.901], [4.258, 1.488, 6.119], [8.014, 0.463, 6.338], [4.923, 3.997, 6.696], [5.927, 1.249, 10.079], [7.849, 0.576, 8.731], [5.544, 11.124, 8.241], [0.123, 5.465, 5.597], [2.73, 6.378, 2.609], [1.968, 4.292, 4.061], [3.749, 2.48, 8.505], [1.823, 10.289, 9.583], [5.005, 2.587, 0.666]], "Si": [[8.727, 6.394, 10.941], [3.939, 5.226, 6.317], [6.077, 5.512, 9.697], [1.415, 8.924, 8.83], [8.109, 4.63, 7.771], [1.819, 2.49, 0.368], [0.077, 1.902, 7.099], [5.862, 9.648, 7.672], [9.862, 10.07, 3.715], [1.255, 4.301, 5.529], [5.308, 9.022, 2.336], [4.763, 2.499, 7.293], [8.387, 10.863, 7.647], [8.818, 3.403, 10.599], [1.389, 11.229, 10.811], [7.599, 6.334, 4.505], [4.134, 7.343, 8.555], [4.199, 2.729, 2.029], [5.001, 0.197, 3.563], [3.239, 5.142, 3.485], [7.826, 0.787, 4.701], [8.036, 7.991, 2.038], [6.027, 2.643, 10.868], [9.944, 5.351, 5.694]]}}, "run_times": ["melt and quench on the learned potential PET-MAD-S 1.6 (with VASP's single points, to correct its pressure), 6 runs (102 atoms): 3,004 to 6,319 s each on 4 vCPUs (AMD EPYC, Intel Xeon).", "r²SCAN+rVV10 relaxation in VASP, 6 runs (102 atoms): 223 to 921 s each on 16 vCPUs (AMD EPYC, Intel Xeon).", "r²SCAN response to a field in VASP, 4 runs (102 atoms): 682 to 1,760 s each on 16 vCPUs (AMD EPYC, Intel Xeon).", "r²SCAN+rVV10 force constants in VASP, 4 runs (102 atoms): 602 to 826 s each on 16 vCPUs (AMD EPYC).", "r²SCAN+rVV10 elastic constants in VASP, 6 runs (102 atoms): 654 to 1,047 s each on 16 vCPUs (AMD EPYC, Intel Xeon).", "HSE06 levels in VASP, 4 runs (102 atoms): 137 to 168 s each on 16 vCPUs (AMD EPYC, Intel Xeon).", "r²SCAN optical spectrum in VASP, 4 runs (102 atoms): 417 to 656 s each on 16 vCPUs (AMD EPYC, Intel Xeon).", "r²SCAN response to a field in VASP (again, by damped steps, as the Born charges had missed their sum rule), 3 runs (102 atoms): 944 to 2,363 s each on 16 vCPUs (AMD EPYC, Intel Xeon)."]}